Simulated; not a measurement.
{"formula": "MnGa2Cl4", "space_group": "Pbam", "property": "relaxed structure and formation energy", "method": {"name": "r²SCAN+U+rVV10 (U = 1.7 eV on Mn)", "program": "dft", "known_error": "On oxides and halides with a U in our tests, it missed measured formation enthalpies by 0.03 eV per atom and volumes by 2% on average. Its competing phases and elements may have used any of our builds. Put on one zero, their energies agreed within 0.13 meV per atom in nine of ten, but about one magnetic run in fifty ended in another state."}, "notes": ["A learned potential took the relaxation's first steps, and DFT finished it. No distortion of lower symmetry was looked for, except any that an order of spins or orbitals brings, so the crystal may be unstable against one.", "The hull is built from a list of measured and predicted phases of these elements, in the same method. Most of those were relaxed by a learned potential and then loosely by DFT, which in a few left the potential's cell as it was.", "The energies of the metals with a U, and of O₂, F₂ and Cl₂, each have a shift that is fitted to measured formation enthalpies.", "A label such as Cl1 counts that element's sites, in the structure's order.", "The formation energy is relative to Mn's fitted energy, α-Ga and Cl₂'s fitted energy.", "Our list of phases has no other structure of this formula, so none was compared.", "In our tests on five chlorides and bromides, the gap in r²SCAN with a U was up to 1.5 eV too narrow.", "r²SCAN+U+rVV10 can choose the wrong magnetic order, or give one to a crystal that really has none."], "values": {"formation_energy_eV_per_atom": -1.104, "energy_above_hull_meV_per_atom": 104, "band_gap_eV": 2.72, "gap_is_direct": false, "least_direct_gap_eV": 2.79, "density_g_per_cm3": 3.14, "volume_Å3_per_atom": 25.44, "magnetic_order": "antiferromagnetic", "kind_of_order_is_decided_in_this_method": true, "net_moment_μB_per_formula_unit": 0.0, "dimensions_of_bonding": 3, "is_polar": false, "nearest_neighbours_Å": {"Mn–Cl": 2.5, "Ga–Cl": 2.76}, "neighbours": {"Mn": "6 Cl (2 at 2.50 and 4 at 2.56 Å) [MnCl₆ octahedron, angles 85 to 95°]", "Ga": "5 Cl (2 at 2.76, 1 at 2.78 and 2 at 3.24 Å) [1 more Cl at 3.37 Å]", "Cl1": "1 Mn at 2.50 Å and 4 Ga (2 at 2.76 and 2 at 3.24 Å)", "Cl2": "2 Mn at 2.56 Å and 1 Ga at 2.78 Å"}, "shortest_distances_of_other_pairs_Å": {"Mn–Mn": 3.78, "Ga–Ga": 3.78}, "lowest_mixture_of_other_formulas": [{"formula": "GaCl2", "space_group": "C2/m", "share_of_atoms": 0.429, "formation_energy_eV_per_atom": -1.184, "structure_is_by_analogy": true}, {"formula": "MnCl2", "space_group": "R-3m", "share_of_atoms": 0.429, "formation_energy_eV_per_atom": -1.635, "structure_is_from": "the Materials Project"}, {"formula": "Ga", "share_of_atoms": 0.143}], "energy_above_that_mixture_meV_per_atom": 104}, "structure": {"cell": {"a": 8.399, "b": 11.224, "c": 3.778}, "sites": [["Mn", "2a", 0, 0, 0], ["Ga", "4h", 0.1148, 0.3224, 0.5], ["Cl", "4g", 0.1468, 0.8061, 0], ["Cl", "4h", 0.177, 0.0792, 0.5]], "relaxed_in": "r²SCAN+U+rVV10 (U = 1.7 eV on Mn)", "before_relaxation": {"source": "a calculated one from the Alexandria database", "space_group": "Pbam", "cell": {"a": 8.488, "b": 11.546, "c": 3.889}, "sites": [["Mn", "2a", 0, 0, 0], ["Ga", "4h", 0.126, 0.3028, 0.5], ["Cl", "4g", 0.1197, 0.8027, 0], ["Cl", "4h", 0.1835, 0.0648, 0.5]]}}, "notes_on_the_results": {"notes": ["Through its 6 Cl, Mn shares edges with 2 Mn and 4 Ga, and corners with 4 Ga. Through its 5 Cl, Ga shares edges with 2 Mn and 4 Ga, and corners with 2 Mn and 4 Ga (Ga–Cl–Ga 157°).", "The GaCl₂ in the mixture lies 30 meV per atom below a measured form, which is in space group Pnna (COD 2107309).", "Occupations of the d shells' natural orbitals, out of 1 for each spin, with U = 1.7 eV on Mn: Mn, majority 1.00 × 4, 0.99 and minority 0.10, 0.09, 0.03, 0.02 × 2.", "The band gap is indirect, from the zone-boundary point k = (0, 0.5, 0) to the zone-boundary point k = (0, 0.5, 0.5). The least direct gap lies at the zone-boundary point k = (0, 0, 0.5). Here k is in the reciprocal axes of the conventional cell."]}, "run_times": {"relaxation_and_ground_state": ["The learned potential PET-OMat, first guess at the structure, which DFT may not use (14 atoms): 11 s on 4 vCPUs (AMD EPYC).", "r²SCAN+U+rVV10 single point, 6 runs (spin-polarised): from 14 s (14 atoms, 20 k-points, light settings) to 31 s (28 atoms, 10 k-points, light settings) on 4 vCPUs (Intel Xeon), summing to 1.9 min.", "r²SCAN+U+rVV10 single point, 3 runs (28 atoms, spin-polarised, light settings): from 8 s (12 k-points) to 17 s (15 k-points) on 16 vCPUs (Intel Xeon), summing to 40 s.", "r²SCAN+U+rVV10 relaxation, 3 runs (14 atoms, spin-polarised): from 15 s to 24 s (both of those: 120 k-points, 2 steps) on 16 vCPUs (Intel Xeon), summing to 58 s.", "r²SCAN+U+rVV10 single point with band energies, 3 runs (14 atoms, 120 k-points, spin-polarised): from 22 s (bands at 13 k-points) to 37 s (bands at 46 k-points) on 16 vCPUs (Intel Xeon), summing to 85 s.", "Together these used 57 vCPU-minutes."]}}